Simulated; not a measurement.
{"formula": "LaAuSb2", "space_group": "P4/nmm", "property": "the elastic constants, and the bulk, shear and Young's moduli", "method": {"name": "small strains, starting from the crystal as relaxed in AM05", "program": "VASP 6.6.1", "run_in": "AM05", "as_run": ["VASP strained the relaxed crystal, in AM05."], "in_general": "The cell is strained slightly along each independent direction, its atoms are relaxed, and the elastic constants are read from the stresses, in the ground state's own method and magnetic order. The moduli are Hill's means for a dense polycrystal at 0 K. They say how a perfect crystal gives at first, and nothing of when it yields or breaks. Our DFT code, VASP or ABINIT gives the forces and stresses, and our own scripts fit the constants to them. Outside our DFT code they also relax the atoms, and they correct VASP's stress for its cutoff."}, "notes": ["VASP strained the relaxed crystal, in AM05."], "structure": {"origin_choice": 2, "cell": {"a": 4.421, "c": 10.344}, "sites": [["La", "2c", 0.25, 0.25, 0.2519], ["Au", "2a", 0.75, 0.25, 0], ["Sb", "2b", 0.75, 0.25, 0.5], ["Sb", "2c", 0.25, 0.25, 0.828]], "relaxed_in": "AM05", "starting_structure": "a measured one from the Crystallography Open Database"}, "values": {"bulk_modulus_in_GPa": 73, "shear_modulus_in_GPa": 33, "Young's_modulus_in_GPa": 86}, "notes_on_the_results": {"notes": ["Elastic constants in GPa (atoms relaxed under strains of about 2%, x along a and y in the plane of a and b): C₁₁ = 122, C₁₂ = 52.2, C₁₃ = 55.5, C₃₃ = 90.2, C₄₄ = 33.6, C₆₆ = 47.5.", "A polycrystal, by Hill's mean: bulk modulus 72.7 GPa, shear modulus 33.2 GPa, Young's modulus 86.4 GPa, Poisson's ratio 0.30."]}, "run_times": {"this_calculation": ["The learned potential PET-OMat, finite-difference Hessian to precondition DFT's relaxation, 4 runs (8 atoms): 10 s each on 4 vCPUs (AMD EPYC), summing to 40 s.", "VASP, AM05 relaxation in a fixed cell for the elastic constants, 4 runs (8 atoms, 1,575 k-points): from 18 min (3 steps) to 2.0 h (5 steps) on 16 vCPUs (AMD EPYC), summing to 4.2 h.", "Together these used 67 vCPU-hours."]}}